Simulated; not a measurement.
{"formula": "CrRh4", "space_group": "I4/m", "property": "orbital make-up of the electronic states", "method": {"name": "r²SCAN, with Löwdin's projections of the states", "program": "our DFT code", "known_error": "In our tests on 61 crystals, our DFT code and VASP agreed within 0.05 eV on a centre and 1 point on a share nine times in ten, but another choice of orbitals often changes a share by 10 to 60% of itself, and typically moves a centre by 0.1 eV, or by 0.3 for an early metal's d and 0.7 for a metal's p."}, "notes": ["Our DFT code projects the states on free atoms' orbitals, made orthogonal by Löwdin's method, and our own script averages over energy, so counts and shares are approximate.", "A shell's centre is the mean energy of the middle 80% of its filled states, over all its element's atoms, and its marks are the means around their 10% and 90% points. Its count includes its share of the bonds, so a formally empty shell has one too.", "Energies are from the Fermi level, and states are counted down to −12 eV, or −17 for Cr 3d. A shell may have gaps between its marks, so its centre is a mean and needn't be a level. Weight in a distant band can pull a mark far out, and the centre too.", "Densities of states are of both spins, and are converged to about 5%, except beside narrow peaks and in dips. Those at the Fermi level are averaged over about 0.1 eV, so beside a steep edge they take in its tail.", "The rest of the states lies in shells that aren't named, such as most elements' outer s, or in no orbital, as between the atoms. Most metals' empty p shells aren't projected on, so their neighbours' counts and shares take in part of that weight.", "The remaining notes are on the crystal's structure and ground state.", "r²SCAN puts the magnetic metals Cr, Fe and Co too low in energy beside many of their compounds, so one that has been made can seem unstable, most of all where that element is among its competing phases.", "r²SCAN can give a metal moments that are too large, or that the real one lacks, and can choose the wrong order."], "structure": {"cell": {"a": 5.986, "c": 3.806}, "sites": [["Cr", "2a", 0, 0, 0], ["Rh", "8h", 0.2003, 0.398, 0]], "relaxed_in": "r²SCAN", "starting_structure": "a calculated one from the Alexandria database"}, "values": {"filled_shells": {"Cr 3d": {"electrons_per_atom": 4.8, "centre_eV": -2.32, "lower_mark_eV": -4.9, "upper_mark_eV": -0.5}, "Rh 4d": {"electrons_per_atom": 8.2, "centre_eV": -3.09, "lower_mark_eV": -5.3, "upper_mark_eV": -0.8}}, "states_at_the_fermi_level_per_eV_per_atom": 0.9, "mean_states_per_eV_per_atom_in_ranges_from_the_fermi_level": {"−1.5 to 0 eV": 1.25, "−0.3 to 0 eV": 0.93, "0 to 0.3 eV": 1.09, "0 to 1.5 eV": 1.01}, "shares_at_the_fermi_level_percent": {"Rh 4d": 77, "Cr 3d": 17, "the rest": 6}, "states_at_the_fermi_level_per_eV_per_atom_of_its_element": {"Cr 3d": 0.79, "Rh 4d": 0.87}}, "ground_state": {"method": "r²SCAN", "program": "our DFT code", "energy_above_hull_meV_per_atom": 36, "magnetic_order": "ferromagnetic"}, "notes_on_the_results": {"notes": ["Within 1.5 eV of the Fermi level the density of states, per eV and atom and averaged over about 0.1 eV, is highest (1.73) at −1.05 eV. Within 1.5 eV of the Fermi level it is lowest (0.37) at +1.45 eV."]}, "run_times": {"this_property": ["Our DFT code, r²SCAN single point with density of states (5 atoms, 11×11×11 k-mesh, 20×20×20 k-mesh for the density of states, spin-polarised): 35 s on 16 vCPUs (AMD EPYC)."]}}